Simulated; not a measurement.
{"fragment": "AlClI", "formula": "AlClI", "face": "Al₃Ta(110)", "about": "Part of a network of reactions for the thermal atomic layer deposition of Al3Ta on itself. The slab was cut from the crystal at rev-vdW-DF2's lattice (a = 3.846, c = 8.550 Å), and is 8.1 Å thick, with its lowest 57% of atoms held and Al outermost. In rev-vdW-DF2 it had the lowest surface energy of 23 endings of 9 low-index faces that aren't polar, each in its smallest cell, at chemical potentials midway between those of the film's equilibria with its two neighbouring solids. In rev-vdW-DF2's tests of this slab with Cl, CO and an adatom, a finer k-mesh than the energies' moved an energy of adsorption by up to 0.01 eV (0.7%), a wider cell (where the site was the same) by 0.01 eV (0.6%), and more held layers by 0.04 eV (2.3%), where the percentages are of those energies' mean size.", "method": "Plane-wave PAW DFT. rev-vdW-DF2 made the structures and vibrations, from starts that learned potentials proposed, and r²SCAN+rVV10, optB88-vdW and RPBE are single points on those structures. optB88-vdW is close kin to rev-vdW-DF2, so their agreement shows little, and RPBE has no dispersion, so it binds large fragments too weakly. A star marks what is adsorbed. Each fragment is alone in its cell on a clean face, where a film that grows is crowded and rough. Energies are electronic, with no zero-point energy unless they say so. The slab is Al66Ta18, with its lowest 48 atoms held, in a cell of 1.40 nm² by 25 Å, with a dipole correction. Its k-mesh is 2×2 shifted for structures and 3×3 for energies, which are extrapolated from a Gaussian smearing of 0.2 eV. Each energy had a search for lower electronic states. rev-vdW-DF2's also tested for a magnet, and the other methods have spin only where it found one. Free molecules and solids were relaxed in rev-vdW-DF2 too, in cells and meshes of their own, and each method has one cutoff for them and the slab. Atoms count as bonded within 1.22 times the sum of their covalent radii plus 0.1 Å, and hollows of different stacking aren't told apart. Wavenumbers are with the slab held still, so by the reduced mass the stretch of a bond to one of its atoms is too low, by up to about half where that atom is much the lighter.", "search": "The learned potential PET-MAD relaxed 112 starts, which were made by docking it at random sites. It then tried 64 changes to the lowest. Another learned potential relaxed 144 more starts. DFT relaxed 3 of the proposed structures.", "known_errors": ["Against 9 binding energies of H, O and small molecules on Ru, Rh and Ir, derived from measurements, the mean absolute error was 0.33 eV (29% of the mean size) in rev-vdW-DF2, 0.49 (43%) in r²SCAN+rVV10, 0.33 (29%) in optB88-vdW and 0.29 (25%) in RPBE. In rev-vdW-DF2, all of them were too strong. RPBE's error is mostly that of NH₃ and two alkanes, which it binds too weakly or not at all. In rev-vdW-DF2, 7 differences between them of over 0.2 eV (0.61 on average) were 25% off, and 100% had the right sign. So rev-vdW-DF2 missed our pass mark (0.2 eV and 25%, with differences under 50% off and 85% right in sign). Trends between faces are barely tested. No measured case had a halogen, a precursor or a large ligand, or was on Mo or a compound.", "In all 26 whole reactions that were checked against tabulated enthalpies (of metal halides, carbonyls and RuO₄), all four methods put the way from the gaseous precursor to the film too far uphill, by a mean 1.6 to 1.9 eV a molecule (47% to 57% of the mean size). Their spread doesn't show this error, and how it's shared among the steps is unknown.", "A random 75 early fragments were searched again, about three times as hard and from another seed. In rev-vdW-DF2 that found a state over 0.1 eV lower (3% of a mean formation energy) in 6 of them, by at most 0.8 eV. The larger ones among them had had about 50 to 65 starts on PET-MAD, where later ones have 112."], "first_starts_that_became_something_else_on_PET-MAD": {"AlCl* + I*": 2, "AlI* + Cl*": 1}, "formation_energy_eV": {"reaction": "Al(solid) + HCl(g) + HI(g) → AlClI* + H2(g)", "rev-vdW-DF2": -3.28, "r²SCAN+rVV10": -3.41, "optB88-vdW": -3.43, "RPBE": -2.63, "range": "0.80 eV, 25% of their mean size (0.15 eV without RPBE)", "signs": "agree"}, "in_rev-vdW-DF2": {"bonded": "Al to 4 Al and 1 Ta; Cl to 1 Al; I to 1 Al", "bonds_to_the_slab_Å": {"Al1–Ta(s)": [2.61], "Al1–Al(s)": [2.89, 2.94, 2.95, 2.96], "Cl2–Al(s)": [2.64], "I3–Al(s)": [3.08]}, "own_bonds_Å": {"Al1–Cl2": 2.23, "Al1–I3": 2.6}, "bader_charge_e": -0.43, "bader_charges_e": {"Al1": 1.13, "Cl2": -0.85, "I3": -0.7}, "work_function_eV": {"clean": 4.01, "with_it": 4.19}, "d_band_centre_of_the_bonded_atoms_when_clean_eV": 0.47, "largest_move_of_a_slab_atom_Å": 0.09, "wavenumbers_cm-1": "20 33 54 77 106 121 160 338 402", "poses_and_their_eV_above_it_on_the_structures_mesh": [["Al to 4 Al and 1 Ta; Cl to 1 Al; I to 1 Al", 0.0], ["Al to 2 Al; I to 1 Al", 0.71]], "structure_Å": "Al1 0.00 0.00 1.37; Cl2 -1.24 1.41 2.58; I3 1.33 -1.49 3.03; Ta(s) 0.04 -0.02 -1.23; Al(s) -1.37 2.17 0.05; Al(s) 1.45 -2.21 0.04; Al(s) 1.44 2.16 -0.03; Al(s) -1.35 -2.20 -0.02"}, "run_times": ["a search for a fragment's poses with the learned potential PET-MAD (87 atoms): 470 s on 16 vCPUs (AMD EPYC).", "relaxations with a learned potential, and not DFT (87 atoms): 15 s on one shared H100.", "rev-vdW-DF2 relaxation of a slab, 4 runs (84 to 87 atoms): 35 to 333 s each on 16 vCPUs (AMD EPYC, Intel Xeon).", "rev-vdW-DF2 single point on a slab, with a search for lower electronic states, 3 runs (84 to 87 atoms): 18 to 240 s each on 16 vCPUs (AMD EPYC).", "r²SCAN+rVV10 single point on a slab, with a search for lower electronic states, 2 runs (84 to 87 atoms): 126 to 150 s each on 16 vCPUs (AMD EPYC).", "optB88-vdW single point on a slab, with a search for lower electronic states, 2 runs (84 to 87 atoms): 29 to 68 s each on 16 vCPUs (AMD EPYC).", "RPBE single point on a slab, with a search for lower electronic states, 2 runs (84 to 87 atoms): 28 to 46 s each on 16 vCPUs (AMD EPYC).", "rev-vdW-DF2 force constants of an adsorbate by finite differences in the DFT code (87 atoms): 670 s on 16 vCPUs (Intel Xeon)."]}